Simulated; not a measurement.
{"material": "amorphous Ga₀.₈B₀.₂O₀.₉₁N₀.₃₉ on GaN", "family": "amorphous insulators on GaN and silicon carbide", "design": {"channel": "GaN", "host": "Ga", "guest": "B", "share": 0.2, "nitrogen": 0.3}, "what": "one periodic stack of amorphous Ga₀.₈B₀.₂O₀.₉₁N₀.₃₉ and GaN(0001), with two interfaces", "formula": "Ga168B12H18N146O60", "method": "Quenched from the melt with the learned potential PET-MAD, and partly relaxed in r²SCAN with the channel's inner planes held. The barriers use this stack's line-up, HSE06 edges for the channel, and dielectric-dependent PBE0 edges for the vibrating glass. The channel is two mirrored halves, whose backs are capped with hydrogen and face each other across a gap.", "check_against_measurements": {"summary": "Barriers for holes were compared with 18 photoemission values from three groups, mostly of simple oxides on GaN. A change of insulator within one group's values was 0.63 eV off, against 1.03 eV for predicting no change, but among the metal oxides alone it was hardly better than predicting no change. Barriers for electrons failed the same check (1.6 eV off, no better than no change), and oxynitrides, the interface's own dipole and the other properties are unchecked.", "properties": {"barrier for holes": {"bar": "missed, with an error in a change of 0.63 eV, where 0.5 was allowed and predicting no change gives 1.03", "least_change_taken_as_resolved": "0.65 eV"}}, "failed": {"barrier for electrons": "an error in a change of 1.63 eV, against a bar of 0.50 and 1.60 for predicting no change"}}, "known_limit": "Against 12 measured cases on GaN and SiC, ten of this method's conduction edges were within about 0.8 eV, as often high as low. MgO's was about 3 eV too low, and that of an oxide of Al and Ti 1.5 eV too high. So a change in the barrier for electrons between insulators was no better than predicting none.", "caveats": ["By our own rule, a cell is partly crystallised if its cations' strongest Bragg peak is over half a perfect crystal's. Glassy ones have 0.15 to 0.4 of it, and some lie between.", "The hybrid's gaps of these glasses can miss those of real films by about 2 eV either way. Silica's is 9.9 eV against a measured 8.9 (Afanas'ev and Stesmans, 2000), and MgO's barriers on GaN are 2.3 eV for holes and 0.1 for electrons, against a measured 1.2 and 2.8 (Supardan and colleagues, 2019)."], "against_photoemission": "This very pair wasn't compared. In the check's Ga₂O₃ on GaN, the insulator's conduction edge over the channel's valence edge is 0.38 eV below one group's measured value, and the barrier for holes is within 0.1 eV of one group's measured value. Nitrogen moves the valence edge, and this design may miss by another amount.", "quench_ps": 13.8, "partly_crystallised": false, "strongest_bragg_peak_of_the_cations": 0.164, "barriers_ev": {"electrons": 0.921, "holes": -0.11}, "r2scan_gap_at_one_k_point_ev": 1.155, "largest_force_left_ev_angstrom": 0.054, "structure_from_learned_potential": {"lattice_angstrom": [[9.567, 5.524, 0.0], [-9.567, 5.524, 0.0], [0.0, 0.0, 47.677]], "sites_fractional": [["Ga", 0.9977, 0.4947, 0.5853], ["Ga", 0.1677, 0.8287, 0.5904], ["Ga", 0.9998, 0.9972, 0.5853], ["Ga", 0.1648, 0.333, 0.5863], ["Ga", 0.3346, 0.6542, 0.5918], ["Ga", 0.3284, 0.16, 0.5872], ["Ga", 0.498, 0.4931, 0.5865], ["Ga", 0.6676, 0.8327, 0.5891], ["Ga", 0.4956, 0.9996, 0.5895], ["Ga", 0.6627, 0.3323, 0.5858], ["Ga", 0.8329, 0.6686, 0.5845], ["Ga", 0.8235, 0.1547, 0.5877], ["N", 0.17, 0.6616, 0.5765], ["N", 0.3308, 0.9952, 0.5749], ["N", 0.165, 0.1655, 0.5743], ["N", 0.3329, 0.4941, 0.5734], ["N", 0.4973, 0.8307, 0.5778], ["N", 0.4936, 0.3248, 0.5733], ["N", 0.6631, 0.6659, 0.5746], ["N", 0.831, 0.9949, 0.574], ["N", 0.6624, 0.163, 0.5748], ["N", 0.832, 0.5, 0.5736], ["N", 0.0042, 0.8321, 0.5741], ["N", 0.992, 0.3235, 0.5744], ["Ga", 0.1686, 0.6671, 0.5348], ["Ga", 0.3332, 0.9992, 0.5341], ["Ga", 0.1672, 0.1672, 0.5334], ["Ga", 0.3334, 0.5, 0.5334], ["Ga", 0.499, 0.8326, 0.5353], ["Ga", 0.4987, 0.3321, 0.5331], ["Ga", 0.6656, 0.667, 0.5335], ["Ga", 0.8326, 0.9993, 0.5333], ["Ga", 0.6658, 0.1656, 0.5338], ["Ga", 0.8331, 0.4998, 0.5329], ["Ga", 0.0019, 0.8335, 0.5334], ["Ga", 0.9989, 0.3315, 0.5334], ["N", 0.0, 0.5, 0.5206], ["N", 0.1667, 0.8333, 0.5206], ["N", 0.0, 0.0, 0.5206], ["N", 0.1667, 0.3333, 0.5206], ["N", 0.3333, 0.6667, 0.5206], ["N", 0.3333, 0.1667, 0.5206], ["N", 0.5, 0.5, 0.5206], ["N", 0.6667, 0.8333, 0.5206], ["N", 0.5, 0.0, 0.5206], ["N", 0.6667, 0.3333, 0.5206], ["N", 0.8333, 0.6667, 0.5206], ["N", 0.8333, 0.1667, 0.5206], ["Ga", 0.0, 0.5, 0.4795], ["Ga", 0.1667, 0.8333, 0.4795], ["Ga", 0.0, 0.0, 0.4795], ["Ga", 0.1667, 0.3333, 0.4795], ["Ga", 0.3333, 0.6667, 0.4795], ["Ga", 0.3333, 0.1667, 0.4795], ["Ga", 0.5, 0.5, 0.4795], ["Ga", 0.6667, 0.8333, 0.4795], ["Ga", 0.5, 0.0, 0.4795], ["Ga", 0.6667, 0.3333, 0.4795], ["Ga", 0.8333, 0.6667, 0.4795], ["Ga", 0.8333, 0.1667, 0.4795], ["N", 0.1667, 0.6667, 0.4661], ["N", 0.3333, 1.0, 0.4661], ["N", 0.1667, 0.1667, 0.4661], ["N", 0.3333, 0.5, 0.4661], ["N", 0.5, 0.8333, 0.4661], ["N", 0.5, 0.3333, 0.4661], ["N", 0.6667, 0.6667, 0.4661], ["N", 0.8333, 1.0, 0.4661], ["N", 0.6667, 0.1667, 0.4661], ["N", 0.8333, 0.5, 0.4661], ["N", 0.0, 0.8333, 0.4661], ["N", 1.0, 0.3333, 0.4661], ["Ga", 0.1667, 0.6667, 0.4251], ["Ga", 0.3333, 1.0, 0.4251], ["Ga", 0.1667, 0.1667, 0.4251], ["Ga", 0.3333, 0.5, 0.4251], ["Ga", 0.5, 0.8333, 0.4251], ["Ga", 0.5, 0.3333, 0.4251], ["Ga", 0.6667, 0.6667, 0.4251], ["Ga", 0.8333, 1.0, 0.4251], ["Ga", 0.6667, 0.1667, 0.4251], ["Ga", 0.8333, 0.5, 0.4251], ["Ga", 0.0, 0.8333, 0.4251], ["Ga", 1.0, 0.3333, 0.4251], ["N", 0.0, 0.5, 0.4116], ["N", 0.1667, 0.8333, 0.4116], ["N", 0.0, 0.0, 0.4116], ["N", 0.1667, 0.3333, 0.4116], ["N", 0.3333, 0.6667, 0.4116], ["N", 0.3333, 0.1667, 0.4116], ["N", 0.5, 0.5, 0.4116], ["N", 0.6667, 0.8333, 0.4116], ["N", 0.5, 0.0, 0.4116], ["N", 0.6667, 0.3333, 0.4116], ["N", 0.8333, 0.6667, 0.4116], ["N", 0.8333, 0.1667, 0.4116], ["Ga", 0.0, 0.5, 0.3706], ["Ga", 0.1667, 0.8333, 0.3706], ["Ga", 0.0, 0.0, 0.3706], ["Ga", 0.1667, 0.3333, 0.3706], ["Ga", 0.3333, 0.6667, 0.3706], ["Ga", 0.3333, 0.1667, 0.3706], ["Ga", 0.5, 0.5, 0.3706], ["Ga", 0.6667, 0.8333, 0.3706], ["Ga", 0.5, 0.0, 0.3706], ["Ga", 0.6667, 0.3333, 0.3706], ["Ga", 0.8333, 0.6667, 0.3706], ["Ga", 0.8333, 0.1667, 0.3706], ["N", 0.1667, 0.6667, 0.3572], ["N", 0.3333, 1.0, 0.3572], ["N", 0.1667, 0.1667, 0.3572], ["N", 0.3333, 0.5, 0.3572], ["N", 0.5, 0.8333, 0.3572], ["N", 0.5, 0.3333, 0.3572], ["N", 0.6667, 0.6667, 0.3572], ["N", 0.8333, 1.0, 0.3572], ["N", 0.6667, 0.1667, 0.3572], ["N", 0.8333, 0.5, 0.3572], ["N", 0.0, 0.8333, 0.3572], ["N", 1.0, 0.3333, 0.3572], ["H", 0.3333, 1.0, 0.3358], ["H", 0.1667, 0.1667, 0.3358], ["H", 0.3333, 0.5, 0.3358], ["H", 0.5, 0.8333, 0.3358], ["H", 0.6667, 0.6667, 0.3358], ["H", 0.6667, 0.1667, 0.3358], ["H", 0.8333, 0.5, 0.3358], ["H", 0.0, 0.8333, 0.3358], ["H", 1.0, 0.3333, 0.3358], ["Ga", 0.0023, 0.5046, 0.9997], ["Ga", 0.1652, 0.8393, 0.999], ["Ga", 0.0045, 0.0041, 0.003], ["Ga", 0.1704, 0.3452, 0.9995], ["Ga", 0.3359, 0.6715, 0.0014], ["Ga", 0.3406, 0.1729, 0.9995], ["Ga", 0.4939, 0.4973, 0.9986], ["Ga", 0.6693, 0.8361, 0.0021], ["Ga", 0.4995, 0.0049, 0.9996], ["Ga", 0.6723, 0.3412, 0.0005], ["Ga", 0.8324, 0.6681, 0.0018], ["Ga", 0.8354, 0.1692, 0.9983], ["N", 0.1682, 0.6729, 0.0124], ["N", 0.3329, 0.0025, 0.0132], ["N", 0.1737, 0.1769, 0.012], ["N", 0.3351, 0.5065, 0.0145], ["N", 0.502, 0.8391, 0.0135], ["N", 0.504, 0.3369, 0.014], ["N", 0.6622, 0.6646, 0.013], ["N", 0.8356, 0.0038, 0.0144], ["N", 0.6681, 0.1699, 0.012], ["N", 0.8387, 0.5042, 0.0142], ["N", 0.0006, 0.8349, 0.0146], ["N", 0.0007, 0.3372, 0.0126], ["Ga", 0.1666, 0.6676, 0.0541], ["Ga", 0.3332, 0.0002, 0.0542], ["Ga", 0.1688, 0.1691, 0.0541], ["Ga", 0.3341, 0.5007, 0.0548], ["Ga", 0.5001, 0.8343, 0.0546], ["Ga", 0.5006, 0.334, 0.0544], ["Ga", 0.6654, 0.6655, 0.0544], ["Ga", 0.8335, 0.001, 0.0549], ["Ga", 0.6671, 0.1671, 0.0538], ["Ga", 0.8342, 0.5002, 0.0548], ["Ga", 0.0005, 0.8331, 0.0551], ["Ga", 0.0, 0.3336, 0.054], ["N", 0.0, 0.5, 0.0679], ["N", 0.1667, 0.8333, 0.0679], ["N", 0.0, 0.0, 0.0679], ["N", 0.1667, 0.3333, 0.0679], ["N", 0.3333, 0.6667, 0.0679], ["N", 0.3333, 0.1667, 0.0679], ["N", 0.5, 0.5, 0.0679], ["N", 0.6667, 0.8333, 0.0679], ["N", 0.5, 0.0, 0.0679], ["N", 0.6667, 0.3333, 0.0679], ["N", 0.8333, 0.6667, 0.0679], ["N", 0.8333, 0.1667, 0.0679], ["Ga", 0.0, 0.5, 0.1089], ["Ga", 0.1667, 0.8333, 0.1089], ["Ga", 0.0, 0.0, 0.1089], ["Ga", 0.1667, 0.3333, 0.1089], ["Ga", 0.3333, 0.6667, 0.1089], ["Ga", 0.3333, 0.1667, 0.1089], ["Ga", 0.5, 0.5, 0.1089], ["Ga", 0.6667, 0.8333, 0.1089], ["Ga", 0.5, 0.0, 0.1089], ["Ga", 0.6667, 0.3333, 0.1089], ["Ga", 0.8333, 0.6667, 0.1089], ["Ga", 0.8333, 0.1667, 0.1089], ["N", 0.1667, 0.6667, 0.1224], ["N", 0.3333, 1.0, 0.1224], ["N", 0.1667, 0.1667, 0.1224], ["N", 0.3333, 0.5, 0.1224], ["N", 0.5, 0.8333, 0.1224], ["N", 0.5, 0.3333, 0.1224], ["N", 0.6667, 0.6667, 0.1224], ["N", 0.8333, 1.0, 0.1224], ["N", 0.6667, 0.1667, 0.1224], ["N", 0.8333, 0.5, 0.1224], ["N", 0.0, 0.8333, 0.1224], ["N", 1.0, 0.3333, 0.1224], ["Ga", 0.1667, 0.6667, 0.1634], ["Ga", 0.3333, 1.0, 0.1634], ["Ga", 0.1667, 0.1667, 0.1634], ["Ga", 0.3333, 0.5, 0.1634], ["Ga", 0.5, 0.8333, 0.1634], ["Ga", 0.5, 0.3333, 0.1634], ["Ga", 0.6667, 0.6667, 0.1634], ["Ga", 0.8333, 1.0, 0.1634], ["Ga", 0.6667, 0.1667, 0.1634], ["Ga", 0.8333, 0.5, 0.1634], ["Ga", 0.0, 0.8333, 0.1634], ["Ga", 1.0, 0.3333, 0.1634], ["N", 0.0, 0.5, 0.1768], ["N", 0.1667, 0.8333, 0.1768], ["N", 0.0, 0.0, 0.1768], ["N", 0.1667, 0.3333, 0.1768], ["N", 0.3333, 0.6667, 0.1768], ["N", 0.3333, 0.1667, 0.1768], ["N", 0.5, 0.5, 0.1768], ["N", 0.6667, 0.8333, 0.1768], ["N", 0.5, 0.0, 0.1768], ["N", 0.6667, 0.3333, 0.1768], ["N", 0.8333, 0.6667, 0.1768], ["N", 0.8333, 0.1667, 0.1768], ["Ga", 0.0, 0.5, 0.2179], ["Ga", 0.1667, 0.8333, 0.2179], ["Ga", 0.0, 0.0, 0.2179], ["Ga", 0.1667, 0.3333, 0.2179], ["Ga", 0.3333, 0.6667, 0.2179], ["Ga", 0.3333, 0.1667, 0.2179], ["Ga", 0.5, 0.5, 0.2179], ["Ga", 0.6667, 0.8333, 0.2179], ["Ga", 0.5, 0.0, 0.2179], ["Ga", 0.6667, 0.3333, 0.2179], ["Ga", 0.8333, 0.6667, 0.2179], ["Ga", 0.8333, 0.1667, 0.2179], ["N", 0.1667, 0.6667, 0.2313], ["N", 0.3333, 1.0, 0.2313], ["N", 0.1667, 0.1667, 0.2313], ["N", 0.3333, 0.5, 0.2313], ["N", 0.5, 0.8333, 0.2313], ["N", 0.5, 0.3333, 0.2313], ["N", 0.6667, 0.6667, 0.2313], ["N", 0.8333, 1.0, 0.2313], ["N", 0.6667, 0.1667, 0.2313], ["N", 0.8333, 0.5, 0.2313], ["N", 0.0, 0.8333, 0.2313], ["N", 1.0, 0.3333, 0.2313], ["H", 0.3333, 1.0, 0.2527], ["H", 0.1667, 0.1667, 0.2527], ["H", 0.3333, 0.5, 0.2527], ["H", 0.5, 0.8333, 0.2527], ["H", 0.6667, 0.6667, 0.2527], ["H", 0.6667, 0.1667, 0.2527], ["H", 0.8333, 0.5, 0.2527], ["H", 0.0, 0.8333, 0.2527], ["H", 1.0, 0.3333, 0.2527], ["Ga", 0.862, 0.8382, 0.6415], ["O", 0.3084, 0.4372, 0.919], ["O", 0.5254, 0.3364, 0.8164], ["N", 0.7922, 0.6132, 0.7289], ["N", 0.5571, 0.3432, 0.7628], ["Ga", 0.7017, 0.8532, 0.8951], ["Ga", 0.1264, 0.3206, 0.6886], ["O", 0.4853, 0.8211, 0.7725], ["N", 0.3964, 0.0177, 0.7977], ["N", 0.9347, 0.4844, 0.7262], ["O", 0.1421, 0.3452, 0.7265], ["Ga", 0.1537, 0.1621, 0.6405], ["N", 0.3557, 0.093, 0.8586], ["Ga", 0.8471, 0.3832, 0.6951], ["O", 0.9675, 0.7036, 0.9189], ["O", 0.2684, 0.877, 0.7451], ["Ga", 0.5219, 0.3434, 0.9457], ["N", 0.6841, 0.2311, 0.6827], ["O", 0.4761, 0.7669, 0.6775], ["Ga", 0.4329, 0.201, 0.7892], ["O", 0.3862, 0.1683, 0.9613], ["N", 0.4291, 0.3593, 0.7217], ["N", 0.502, 0.6105, 0.762], ["Ga", 0.2841, 0.3021, 0.894], ["B", 0.4591, 0.6836, 0.7813], ["N", 0.8269, 0.4408, 0.8133], ["Ga", 0.0564, 0.2723, 0.8489], ["O", 0.2987, 0.4401, 0.6691], ["O", 0.843, 0.6709, 0.9634], ["O", 0.9406, 0.3542, 0.8661], ["O", 0.8989, 0.0882, 0.7153], ["O", 0.3447, 0.686, 0.9614], ["Ga", 0.1706, 0.0108, 0.8413], ["Ga", 0.8285, 0.5268, 0.851], ["O", 0.5223, 0.4701, 0.6239], ["B", 0.4917, 0.2896, 0.7357], ["Ga", 0.6566, 0.192, 0.6449], ["B", 0.2728, 0.0364, 0.8881], ["Ga", 0.5082, 0.8376, 0.9484], ["O", 0.1315, 0.1557, 0.8314], ["Ga", 0.9203, 0.9258, 0.7117], ["B", 0.5498, 0.3772, 0.6373], ["Ga", 0.319, 0.9892, 0.6456], ["O", 0.8205, 0.6898, 0.8415], ["O", 0.199, 0.4121, 0.9612], ["N", 0.3596, 0.5958, 0.6281], ["O", 0.1874, 0.8345, 0.6283], ["O", 0.9606, 0.4592, 0.6236], ["Ga", 0.2178, 0.8671, 0.7841], ["B", 0.0402, 0.4887, 0.8594], ["N", 0.6269, 0.0682, 0.8298], ["Ga", 0.8953, 0.787, 0.8061], ["O", 0.4736, 0.9774, 0.9597], ["Ga", 0.2833, 0.6633, 0.8287], ["Ga", 0.7755, 0.2703, 0.8388], ["Ga", 0.9709, 0.3062, 0.6391], ["N", 0.6604, 0.3494, 0.6257], ["O", 0.4953, 0.0363, 0.6292], ["N", 0.7959, 0.1327, 0.6292], ["Ga", 0.4498, 0.4235, 0.6859], ["Ga", 0.5723, 0.0196, 0.7896], ["O", 0.967, 0.6402, 0.7646], ["N", 0.5532, 0.9397, 0.7147], ["O", 0.45, 0.149, 0.7294], ["O", 0.5986, 0.6004, 0.6755], ["B", 0.7383, 0.752, 0.8458], ["N", 0.444, 0.4462, 0.9608], ["Ga", 0.3892, 0.8025, 0.7371], ["Ga", 0.5372, 0.0985, 0.7022], ["O", 0.7603, 0.8489, 0.7359], ["Ga", 0.327, 0.0005, 0.9433], ["Ga", 0.0723, 0.1601, 0.7363], ["B", 0.8971, 0.5785, 0.7396], ["Ga", 0.8999, 0.2214, 0.784], ["B", 0.7275, 0.9891, 0.6432], ["O", 0.7485, 0.6445, 0.7876], ["O", 0.2688, 0.1339, 0.907], ["O", 0.6507, 0.7233, 0.867], ["B", 0.3222, 0.4304, 0.9474], ["O", 0.9979, 0.131, 0.7718], ["O", 0.1593, 0.8711, 0.96], ["N", 0.1088, 0.9297, 0.8773], ["N", 0.0989, 0.0098, 0.7278], ["O", 0.669, 0.8552, 0.9629], ["N", 0.154, 0.334, 0.6269], ["B", 0.6834, 0.3682, 0.8965], ["O", 0.876, 0.8173, 0.6791], ["O", 0.3902, 0.6253, 0.805], ["O", 0.1065, 0.1558, 0.6763], ["O", 0.8461, 0.1595, 0.9603], ["N", 0.3572, 0.8109, 0.8534], ["O", 0.9938, 0.9901, 0.9647], ["N", 0.695, 0.8516, 0.6302], ["B", 0.5715, 0.8893, 0.6872], ["Ga", 0.9968, 0.0187, 0.8896], ["Ga", 0.9972, 0.5415, 0.7929], ["O", 0.2042, 0.662, 0.9087], ["O", 0.1551, 0.4887, 0.8459], ["O", 0.0922, 0.2119, 0.8831], ["Ga", 0.7308, 0.0059, 0.7366], ["O", 0.6907, 0.384, 0.9625], ["O", 0.9934, 0.3609, 0.6757], ["Ga", 0.767, 0.6272, 0.6915], ["O", 0.4885, 0.3178, 0.6618], ["Ga", 0.6825, 0.4485, 0.793], ["N", 0.6794, 0.353, 0.8651], ["O", 0.773, 0.8532, 0.8242], ["Ga", 0.8349, 0.513, 0.6365], ["O", 0.5331, 0.8371, 0.9096], ["O", 0.2873, 0.2365, 0.7763], ["O", 0.0116, 0.5227, 0.9597], ["O", 0.823, 0.0074, 0.8722], ["O", 0.2934, 0.1324, 0.6265], ["O", 0.3462, 0.0028, 0.6845], ["Ga", 0.256, 0.0024, 0.7198], ["O", 0.2686, 0.6247, 0.7302], ["O", 0.8453, 0.5337, 0.6737], ["N", 0.0895, 0.923, 0.8026], ["Ga", 0.0971, 0.4883, 0.7394], ["Ga", 0.4877, 0.2971, 0.8552], ["Ga", 0.1784, 0.564, 0.9419], ["N", 0.8649, 0.9089, 0.918], ["Ga", 0.8584, 0.5297, 0.9426], ["O", 0.6884, 0.9835, 0.6707], ["Ga", 0.5273, 0.6886, 0.6497], ["O", 0.1733, 0.695, 0.8009], ["O", 0.9997, 0.9995, 0.6247], ["N", 0.0185, 0.6065, 0.8593], ["O", 0.8081, 0.4357, 0.9092], ["N", 0.9038, 0.1998, 0.823], ["B", 0.2748, 0.4641, 0.6405], ["Ga", 0.8475, 0.0074, 0.9491], ["Ga", 0.3641, 0.8021, 0.8916], ["Ga", 0.6902, 0.6721, 0.7516], ["Ga", 0.7694, 0.0189, 0.8364], ["Ga", 0.9692, 0.8328, 0.9439], ["O", 0.8476, 0.679, 0.6239], ["O", 0.555, 0.3238, 0.9087], ["O", 0.0349, 0.4109, 0.7759], ["O", 0.3906, 0.3811, 0.8641], ["Ga", 0.435, 0.9939, 0.8405], ["N", 0.726, 0.113, 0.7661], ["Ga", 0.4132, 0.4199, 0.7585], ["Ga", 0.0707, 0.7369, 0.8879], ["Ga", 0.12, 0.1139, 0.7942], ["O", 0.3245, 0.9528, 0.905]]}, "structure_after_r2scan": {"lattice_angstrom": [[9.567, 5.524, 0.0], [-9.567, 5.524, 0.0], [0.0, 0.0, 47.677]], "sites_fractional": [["Ga", 0.9972, 0.4939, 0.5861], ["Ga", 0.1678, 0.8284, 0.5907], ["Ga", 0.9998, 0.9971, 0.5864], ["Ga", 0.1651, 0.3331, 0.587], ["Ga", 0.3351, 0.6543, 0.5922], ["Ga", 0.3279, 0.159, 0.5877], ["Ga", 0.4975, 0.4918, 0.5871], ["Ga", 0.6675, 0.8322, 0.59], ["Ga", 0.4956, 0.9998, 0.59], ["Ga", 0.6625, 0.3318, 0.5866], ["Ga", 0.8331, 0.6683, 0.5852], ["Ga", 0.8235, 0.1545, 0.5886], ["N", 0.1693, 0.6607, 0.5767], ["N", 0.3309, 0.9949, 0.5749], ["N", 0.1647, 0.1651, 0.5746], ["N", 0.3331, 0.4939, 0.5736], ["N", 0.4977, 0.8309, 0.5779], ["N", 0.4937, 0.324, 0.5735], ["N", 0.663, 0.6652, 0.575], ["N", 0.8311, 0.9948, 0.5744], ["N", 0.663, 0.1631, 0.575], ["N", 0.8319, 0.4998, 0.5739], ["N", 0.004, 0.8324, 0.5745], ["N", 0.9923, 0.3235, 0.5746], ["Ga", 0.1684, 0.6669, 0.535], ["Ga", 0.3333, 0.9993, 0.5343], ["Ga", 0.1671, 0.1671, 0.5337], ["Ga", 0.3334, 0.4999, 0.5336], ["Ga", 0.4991, 0.8328, 0.5355], ["Ga", 0.4987, 0.332, 0.5334], ["Ga", 0.6656, 0.667, 0.5339], ["Ga", 0.8327, 0.9993, 0.5338], ["Ga", 0.6659, 0.1657, 0.5341], ["Ga", 0.8332, 0.4999, 0.5332], ["Ga", 0.0019, 0.8337, 0.5337], ["Ga", 0.9988, 0.3314, 0.5338], ["N", 0.0, 0.5, 0.5206], ["N", 0.1667, 0.8333, 0.5206], ["N", 0.0, 0.0, 0.5206], ["N", 0.1667, 0.3333, 0.5206], ["N", 0.3333, 0.6667, 0.5206], ["N", 0.3333, 0.1667, 0.5206], ["N", 0.5, 0.5, 0.5206], ["N", 0.6667, 0.8333, 0.5206], ["N", 0.5, 0.0, 0.5206], ["N", 0.6667, 0.3333, 0.5206], ["N", 0.8333, 0.6667, 0.5206], ["N", 0.8333, 0.1667, 0.5206], ["Ga", 0.0, 0.5, 0.4795], ["Ga", 0.1667, 0.8333, 0.4795], ["Ga", 0.0, 0.0, 0.4795], ["Ga", 0.1667, 0.3333, 0.4795], ["Ga", 0.3333, 0.6667, 0.4795], ["Ga", 0.3333, 0.1667, 0.4795], ["Ga", 0.5, 0.5, 0.4795], ["Ga", 0.6667, 0.8333, 0.4795], ["Ga", 0.5, 0.0, 0.4795], ["Ga", 0.6667, 0.3333, 0.4795], ["Ga", 0.8333, 0.6667, 0.4795], ["Ga", 0.8333, 0.1667, 0.4795], ["N", 0.1667, 0.6667, 0.4661], ["N", 0.3333, 1.0, 0.4661], ["N", 0.1667, 0.1667, 0.4661], ["N", 0.3333, 0.5, 0.4661], ["N", 0.5, 0.8333, 0.4661], ["N", 0.5, 0.3333, 0.4661], ["N", 0.6667, 0.6667, 0.4661], ["N", 0.8333, 1.0, 0.4661], ["N", 0.6667, 0.1667, 0.4661], ["N", 0.8333, 0.5, 0.4661], ["N", 0.0, 0.8333, 0.4661], ["N", 1.0, 0.3333, 0.4661], ["Ga", 0.1667, 0.6667, 0.4251], ["Ga", 0.3333, 1.0, 0.4251], ["Ga", 0.1667, 0.1667, 0.4251], ["Ga", 0.3333, 0.5, 0.4251], ["Ga", 0.5, 0.8333, 0.4251], ["Ga", 0.5, 0.3333, 0.4251], ["Ga", 0.6667, 0.6667, 0.4251], ["Ga", 0.8333, 1.0, 0.4251], ["Ga", 0.6667, 0.1667, 0.4251], ["Ga", 0.8333, 0.5, 0.4251], ["Ga", 0.0, 0.8333, 0.4251], ["Ga", 1.0, 0.3333, 0.4251], ["N", 0.0, 0.5, 0.4116], ["N", 0.1667, 0.8333, 0.4116], ["N", 0.0, 0.0, 0.4116], ["N", 0.1667, 0.3333, 0.4116], ["N", 0.3333, 0.6667, 0.4116], ["N", 0.3333, 0.1667, 0.4116], ["N", 0.5, 0.5, 0.4116], ["N", 0.6667, 0.8333, 0.4116], ["N", 0.5, 0.0, 0.4116], ["N", 0.6667, 0.3333, 0.4116], ["N", 0.8333, 0.6667, 0.4116], ["N", 0.8333, 0.1667, 0.4116], ["Ga", 0.0, 0.5, 0.3706], ["Ga", 0.1667, 0.8333, 0.3706], ["Ga", 0.0, 0.0, 0.3706], ["Ga", 0.1667, 0.3333, 0.3706], ["Ga", 0.3333, 0.6667, 0.3706], ["Ga", 0.3333, 0.1667, 0.3706], ["Ga", 0.5, 0.5, 0.3706], ["Ga", 0.6667, 0.8333, 0.3706], ["Ga", 0.5, 0.0, 0.3706], ["Ga", 0.6667, 0.3333, 0.3706], ["Ga", 0.8333, 0.6667, 0.3706], ["Ga", 0.8333, 0.1667, 0.3706], ["N", 0.1667, 0.6667, 0.3572], ["N", 0.3333, 1.0, 0.3572], ["N", 0.1667, 0.1667, 0.3572], ["N", 0.3333, 0.5, 0.3572], ["N", 0.5, 0.8333, 0.3572], ["N", 0.5, 0.3333, 0.3572], ["N", 0.6667, 0.6667, 0.3572], ["N", 0.8333, 1.0, 0.3572], ["N", 0.6667, 0.1667, 0.3572], ["N", 0.8333, 0.5, 0.3572], ["N", 0.0, 0.8333, 0.3572], ["N", 1.0, 0.3333, 0.3572], ["H", 0.3333, 1.0, 0.3358], ["H", 0.1667, 0.1667, 0.3358], ["H", 0.3333, 0.5, 0.3358], ["H", 0.5, 0.8333, 0.3358], ["H", 0.6667, 0.6667, 0.3358], ["H", 0.6667, 0.1667, 0.3358], ["H", 0.8333, 0.5, 0.3358], ["H", 0.0, 0.8333, 0.3358], ["H", 1.0, 0.3333, 0.3358], ["Ga", 0.0025, 0.5052, 1.0], ["Ga", 0.1661, 0.8412, 0.9989], ["Ga", 0.004, 0.0043, 0.0029], ["Ga", 0.171, 0.3451, 0.0], ["Ga", 0.3363, 0.6722, 0.0016], ["Ga", 0.3417, 0.1735, 0.9997], ["Ga", 0.4951, 0.4982, 0.9991], ["Ga", 0.6688, 0.8374, 0.0021], ["Ga", 0.4982, 0.0051, 0.9989], ["Ga", 0.673, 0.3417, 0.0007], ["Ga", 0.8334, 0.6688, 0.0019], ["Ga", 0.8358, 0.1694, 0.9984], ["N", 0.1686, 0.6741, 0.0127], ["N", 0.3335, 0.0033, 0.0135], ["N", 0.1739, 0.1768, 0.0122], ["N", 0.3357, 0.5072, 0.0148], ["N", 0.5019, 0.8405, 0.0137], ["N", 0.505, 0.3376, 0.0144], ["N", 0.6636, 0.6666, 0.0131], ["N", 0.8356, 0.0042, 0.0146], ["N", 0.6679, 0.1697, 0.012], ["N", 0.8393, 0.505, 0.0146], ["N", 0.0013, 0.836, 0.0148], ["N", 0.0013, 0.3377, 0.0129], ["Ga", 0.1665, 0.6679, 0.054], ["Ga", 0.3333, 0.0001, 0.0542], ["Ga", 0.1688, 0.169, 0.054], ["Ga", 0.3341, 0.5008, 0.0549], ["Ga", 0.5, 0.8347, 0.0545], ["Ga", 0.5007, 0.3339, 0.0545], ["Ga", 0.6655, 0.6658, 0.0542], ["Ga", 0.8335, 0.001, 0.0549], ["Ga", 0.6667, 0.1667, 0.0535], ["Ga", 0.8342, 0.5003, 0.0549], ["Ga", 0.0006, 0.8332, 0.0549], ["Ga", 0.9999, 0.3336, 0.054], ["N", 0.0, 0.5, 0.0679], ["N", 0.1667, 0.8333, 0.0679], ["N", 0.0, 0.0, 0.0679], ["N", 0.1667, 0.3333, 0.0679], ["N", 0.3333, 0.6667, 0.0679], ["N", 0.3333, 0.1667, 0.0679], ["N", 0.5, 0.5, 0.0679], ["N", 0.6667, 0.8333, 0.0679], ["N", 0.5, 0.0, 0.0679], ["N", 0.6667, 0.3333, 0.0679], ["N", 0.8333, 0.6667, 0.0679], ["N", 0.8333, 0.1667, 0.0679], ["Ga", 0.0, 0.5, 0.1089], ["Ga", 0.1667, 0.8333, 0.1089], ["Ga", 0.0, 0.0, 0.1089], ["Ga", 0.1667, 0.3333, 0.1089], ["Ga", 0.3333, 0.6667, 0.1089], ["Ga", 0.3333, 0.1667, 0.1089], ["Ga", 0.5, 0.5, 0.1089], ["Ga", 0.6667, 0.8333, 0.1089], ["Ga", 0.5, 0.0, 0.1089], ["Ga", 0.6667, 0.3333, 0.1089], ["Ga", 0.8333, 0.6667, 0.1089], ["Ga", 0.8333, 0.1667, 0.1089], ["N", 0.1667, 0.6667, 0.1224], ["N", 0.3333, 1.0, 0.1224], ["N", 0.1667, 0.1667, 0.1224], ["N", 0.3333, 0.5, 0.1224], ["N", 0.5, 0.8333, 0.1224], ["N", 0.5, 0.3333, 0.1224], ["N", 0.6667, 0.6667, 0.1224], ["N", 0.8333, 1.0, 0.1224], ["N", 0.6667, 0.1667, 0.1224], ["N", 0.8333, 0.5, 0.1224], ["N", 0.0, 0.8333, 0.1224], ["N", 1.0, 0.3333, 0.1224], ["Ga", 0.1667, 0.6667, 0.1634], ["Ga", 0.3333, 1.0, 0.1634], ["Ga", 0.1667, 0.1667, 0.1634], ["Ga", 0.3333, 0.5, 0.1634], ["Ga", 0.5, 0.8333, 0.1634], ["Ga", 0.5, 0.3333, 0.1634], ["Ga", 0.6667, 0.6667, 0.1634], ["Ga", 0.8333, 1.0, 0.1634], ["Ga", 0.6667, 0.1667, 0.1634], ["Ga", 0.8333, 0.5, 0.1634], ["Ga", 0.0, 0.8333, 0.1634], ["Ga", 1.0, 0.3333, 0.1634], ["N", 0.0, 0.5, 0.1768], ["N", 0.1667, 0.8333, 0.1768], ["N", 0.0, 0.0, 0.1768], ["N", 0.1667, 0.3333, 0.1768], ["N", 0.3333, 0.6667, 0.1768], ["N", 0.3333, 0.1667, 0.1768], ["N", 0.5, 0.5, 0.1768], ["N", 0.6667, 0.8333, 0.1768], ["N", 0.5, 0.0, 0.1768], ["N", 0.6667, 0.3333, 0.1768], ["N", 0.8333, 0.6667, 0.1768], ["N", 0.8333, 0.1667, 0.1768], ["Ga", 0.0, 0.5, 0.2179], ["Ga", 0.1667, 0.8333, 0.2179], ["Ga", 0.0, 0.0, 0.2179], ["Ga", 0.1667, 0.3333, 0.2179], ["Ga", 0.3333, 0.6667, 0.2179], ["Ga", 0.3333, 0.1667, 0.2179], ["Ga", 0.5, 0.5, 0.2179], ["Ga", 0.6667, 0.8333, 0.2179], ["Ga", 0.5, 0.0, 0.2179], ["Ga", 0.6667, 0.3333, 0.2179], ["Ga", 0.8333, 0.6667, 0.2179], ["Ga", 0.8333, 0.1667, 0.2179], ["N", 0.1667, 0.6667, 0.2313], ["N", 0.3333, 1.0, 0.2313], ["N", 0.1667, 0.1667, 0.2313], ["N", 0.3333, 0.5, 0.2313], ["N", 0.5, 0.8333, 0.2313], ["N", 0.5, 0.3333, 0.2313], ["N", 0.6667, 0.6667, 0.2313], ["N", 0.8333, 1.0, 0.2313], ["N", 0.6667, 0.1667, 0.2313], ["N", 0.8333, 0.5, 0.2313], ["N", 0.0, 0.8333, 0.2313], ["N", 1.0, 0.3333, 0.2313], ["H", 0.3333, 1.0, 0.2527], ["H", 0.1667, 0.1667, 0.2527], ["H", 0.3333, 0.5, 0.2527], ["H", 0.5, 0.8333, 0.2527], ["H", 0.6667, 0.6667, 0.2527], ["H", 0.6667, 0.1667, 0.2527], ["H", 0.8333, 0.5, 0.2527], ["H", 0.0, 0.8333, 0.2527], ["H", 1.0, 0.3333, 0.2527], ["Ga", 0.8606, 0.8375, 0.6424], ["O", 0.3054, 0.4174, 0.92], ["O", 0.522, 0.3237, 0.8171], ["N", 0.7913, 0.613, 0.7296], ["N", 0.5543, 0.3366, 0.7634], ["Ga", 0.6952, 0.8444, 0.8952], ["Ga", 0.1309, 0.325, 0.6894], ["O", 0.4819, 0.8155, 0.7734], ["N", 0.3918, 0.0092, 0.7985], ["N", 0.9322, 0.4816, 0.7272], ["O", 0.1406, 0.3426, 0.7273], ["Ga", 0.1552, 0.1628, 0.6414], ["N", 0.3499, 0.0819, 0.8594], ["Ga", 0.8469, 0.3824, 0.6958], ["O", 0.9759, 0.7054, 0.9196], ["O", 0.267, 0.8739, 0.7455], ["Ga", 0.5258, 0.3446, 0.9461], ["N", 0.6828, 0.2304, 0.6836], ["O", 0.4748, 0.7629, 0.6788], ["Ga", 0.4294, 0.192, 0.7893], ["O", 0.3898, 0.1708, 0.9621], ["N", 0.43, 0.3586, 0.7222], ["N", 0.4977, 0.6038, 0.7627], ["Ga", 0.28, 0.285, 0.8948], ["B", 0.4542, 0.6766, 0.7817], ["N", 0.8228, 0.4341, 0.8139], ["Ga", 0.0553, 0.2676, 0.8496], ["O", 0.3006, 0.4448, 0.6696], ["O", 0.8466, 0.6715, 0.9637], ["O", 0.938, 0.3458, 0.8671], ["O", 0.8959, 0.0822, 0.7157], ["O", 0.3439, 0.6843, 0.9622], ["Ga", 0.168, 0.0082, 0.8411], ["Ga", 0.825, 0.5188, 0.8509], ["O", 0.5147, 0.4637, 0.6244], ["B", 0.4907, 0.2864, 0.736], ["Ga", 0.6564, 0.1914, 0.6458], ["B", 0.266, 0.0214, 0.8881], ["Ga", 0.5029, 0.8373, 0.9479], ["O", 0.1289, 0.1517, 0.8313], ["Ga", 0.9151, 0.9167, 0.7137], ["B", 0.5471, 0.3738, 0.6378], ["Ga", 0.3186, 0.9877, 0.6461], ["O", 0.8223, 0.6853, 0.8421], ["O", 0.2018, 0.4097, 0.9622], ["N", 0.36, 0.5976, 0.6285], ["O", 0.1873, 0.8338, 0.6285], ["O", 0.9578, 0.4564, 0.6242], ["Ga", 0.2131, 0.8605, 0.7845], ["B", 0.0372, 0.4808, 0.8608], ["N", 0.6233, 0.0606, 0.8306], ["Ga", 0.8932, 0.7806, 0.806], ["O", 0.466, 0.9751, 0.9594], ["Ga", 0.2772, 0.654, 0.8288], ["Ga", 0.7726, 0.2626, 0.8392], ["Ga", 0.971, 0.3054, 0.64], ["N", 0.66, 0.3493, 0.6264], ["O", 0.4949, 0.0365, 0.6294], ["N", 0.7957, 0.1322, 0.6301], ["Ga", 0.4484, 0.4202, 0.6864], ["Ga", 0.5684, 0.0113, 0.7903], ["O", 0.964, 0.6381, 0.7655], ["N", 0.5512, 0.9372, 0.7155], ["O", 0.4464, 0.1447, 0.7298], ["O", 0.5977, 0.5973, 0.6757], ["B", 0.7379, 0.7454, 0.8462], ["N", 0.4486, 0.4478, 0.9615], ["Ga", 0.3878, 0.7994, 0.7378], ["Ga", 0.5347, 0.0955, 0.7028], ["O", 0.7575, 0.8458, 0.738], ["Ga", 0.3217, 0.0065, 0.9415], ["Ga", 0.0691, 0.1562, 0.7363], ["B", 0.8952, 0.577, 0.7403], ["Ga", 0.8974, 0.2167, 0.7848], ["B", 0.7261, 0.9881, 0.6441], ["O", 0.7427, 0.6372, 0.7885], ["O", 0.268, 0.1167, 0.909], ["O", 0.6502, 0.7141, 0.8676], ["B", 0.3244, 0.424, 0.948], ["O", 0.9964, 0.129, 0.7719], ["O", 0.1588, 0.8792, 0.9606], ["N", 0.1007, 0.925, 0.8769], ["N", 0.0956, 0.0043, 0.7292], ["O", 0.6647, 0.8589, 0.9632], ["N", 0.155, 0.3346, 0.6276], ["B", 0.6815, 0.3632, 0.897], ["O", 0.8731, 0.8153, 0.6799], ["O", 0.3843, 0.617, 0.8054], ["O", 0.1159, 0.1614, 0.6775], ["O", 0.8478, 0.1603, 0.9606], ["N", 0.3533, 0.8013, 0.8535], ["O", 0.9872, 0.9881, 0.9649], ["N", 0.6943, 0.8506, 0.6311], ["B", 0.5688, 0.8869, 0.6881], ["Ga", 0.9858, 0.0096, 0.889], ["Ga", 0.9921, 0.536, 0.7933], ["O", 0.2047, 0.639, 0.909], ["O", 0.1531, 0.4819, 0.8473], ["O", 0.0898, 0.2022, 0.8838], ["Ga", 0.7291, 0.0041, 0.7373], ["O", 0.6943, 0.3864, 0.9631], ["O", 0.9939, 0.3602, 0.6766], ["Ga", 0.7655, 0.6245, 0.6922], ["O", 0.4871, 0.3146, 0.6624], ["Ga", 0.6771, 0.4414, 0.7937], ["N", 0.6768, 0.3458, 0.8658], ["O", 0.7724, 0.8474, 0.8249], ["Ga", 0.8338, 0.5124, 0.6374], ["O", 0.5285, 0.8308, 0.9096], ["O", 0.2851, 0.2297, 0.7768], ["O", 0.0125, 0.5207, 0.9604], ["O", 0.8165, 0.9995, 0.8724], ["O", 0.2924, 0.1306, 0.6268], ["O", 0.345, 0.9995, 0.6847], ["Ga", 0.2535, 0.999, 0.7204], ["O", 0.2657, 0.621, 0.7317], ["O", 0.8459, 0.5329, 0.6744], ["N", 0.0864, 0.9179, 0.803], ["Ga", 0.0944, 0.484, 0.7404], ["Ga", 0.4848, 0.2858, 0.8557], ["Ga", 0.1783, 0.5551, 0.9427], ["N", 0.8589, 0.902, 0.9184], ["Ga", 0.8626, 0.5315, 0.9425], ["O", 0.6841, 0.9822, 0.6712], ["Ga", 0.5267, 0.6872, 0.6507], ["O", 0.167, 0.6894, 0.8021], ["O", 0.9992, 0.0003, 0.6258], ["N", 0.0138, 0.5974, 0.8606], ["O", 0.8062, 0.4364, 0.9097], ["N", 0.9012, 0.194, 0.8238], ["B", 0.2756, 0.4658, 0.641], ["Ga", 0.8432, 0.0061, 0.9484], ["Ga", 0.3537, 0.7841, 0.8914], ["Ga", 0.685, 0.6664, 0.7526], ["Ga", 0.7661, 0.0118, 0.8362], ["Ga", 0.9694, 0.8338, 0.9438], ["O", 0.847, 0.6788, 0.6245], ["O", 0.5531, 0.313, 0.9097], ["O", 0.0318, 0.4065, 0.7768], ["O", 0.3883, 0.3689, 0.8655], ["Ga", 0.4294, 0.9838, 0.8405], ["N", 0.7231, 0.108, 0.7672], ["Ga", 0.4092, 0.4134, 0.7592], ["Ga", 0.0603, 0.7368, 0.8862], ["Ga", 0.1161, 0.1071, 0.794], ["O", 0.31, 0.9315, 0.9046]]}, "definitions": "The barrier for holes is the channel's valence edge less the insulator's, and that for electrons is the insulator's conduction edge less the channel's. By our own rule, the glass's valence edge passes over one filled level for every 20 anions, which in oxides usually puts it 0.2 to 0.7 eV under the highest, and with nitrogen can put it further. Its conduction edge passes over up to as many empty levels that are spread over fewer than ten atoms.", "run_times": ["r²SCAN and HSE06 on the channel's crystal (4 atoms): 11 s on 16 vCPUs (Intel Xeon).", "melt, quench and vibrations of the glass with PET-MAD, 6 runs (129 atoms): 1,015 to 3,380 s each on 4 vCPUs (AMD EPYC, Intel Xeon).", "r²SCAN relaxation of the glass in the DFT code, 6 runs (129 atoms): 356 to 575 s each on 16 vCPUs (Intel Xeon).", "levels of the glass in the DFT code, once with HSE06 and twice with dielectric-dependent PBE0, 6 runs (129 atoms): 550 to 1,030 s each on 16 vCPUs (Intel Xeon).", "melt and quench of the insulator on the channel with PET-MAD, 10 runs (314 atoms): 778 to 2,896 s each on 16 vCPUs (AMD EPYC, Intel Xeon).", "r²SCAN relaxation of the stack in the DFT code, 10 runs (404 atoms): 396 to 1,041 s each on 16 vCPUs (Intel Xeon)."]}